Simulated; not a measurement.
{"material": "amorphous SiO₂/largely crystalline HfO₂ with an oxide layer of 75% Po and 25% Lu", "family": "dipole layers between amorphous silica and largely crystalline hafnia", "design": {"dopant": "Lu", "codopant": "Po", "share": 75}, "added_cations_1e14_per_cm2": {"Lu": 1.81, "Po": 5.44}, "method": "Learned potentials made this structure. NEP89 quenched the two films, and PET-MAD relaxed them, and then, with every mass set to 25 u, melted the middle of the stack at 5000 K, held it at 3200 K for 4.5 ps, cooled it to 1400 K in 9 ps and then to 100 K, and relaxed it. r²SCAN at 500 eV (PAW, Γ point, dipole correction) then relaxed it for up to 12 steps, towards 0.12 eV/Å. Atoms tagged 0 stayed where the potentials put them, and those tagged 2 moved as one body. The undoped stacks' and crystalline oxides' values were calculated beforehand in the DFT code, with the same PAW files. A threshold shift is the vacuum step of a blank, which is the same stack with a layer of HfO₂, less this stack's.", "check_against_measurements": "This method missed its check: for six elements, differences between mean shifts were 0.32 V off, where 0.25 was allowed and predicting no change gives 0.44. That supports a large change's direction, and not its size. The other quantities are unchecked. No measured shift was compared for Lu. No measured shift was compared for Po.", "limits": "There is no silicon channel, gate metal or fixed charge, and the layer was put at the interface by hand. The potentials have no explicit long-range electrostatics. PET-MAD's energies favour large dipoles more than r²SCAN's do, so it probably exaggerates differences between layers. The slab's free faces can set its gap. The melt's height is fixed by an assumed volume for each oxide, which the added thickness mostly repeats.", "note": "This is one small glass. Its step scatters from glass to glass by 0.6 to 1.2 V, depending on the layer, so only the mean of many is a prediction. A state's shares are as the DFT code divides it among the atoms, and another division would give other shares.", "zero_of_the_shifts": "The blank only adds HfO₂ to HfO₂, which should shift nothing, yet its vacuum step lies 0.26 ± 0.05 V from that of the stack with no layer, for an unknown cause. So the zero of these shifts is unsure by about that much, and those from the blank were mostly more negative than the measured ones.", "threshold_shift_of_all_cells_V": {"mean": -0.796, "standard_error": 0.071, "cells": 125, "mean_from_the_stack_with_no_layer": -0.527}, "r2SCAN": {"vacuum_step_hafnia_less_silica_eV": 0.752, "slab_gap_eV": 2.107, "highest_filled_state_shares": {"Si": 0.0, "O": 0.95, "Hf": 0.05, "Po": 0.0, "Lu": 0.0}, "lowest_empty_state_shares": {"Si": 0.01, "O": 0.48, "Hf": 0.05, "Po": 0.45, "Lu": 0.01}, "threshold_shift_V": -2.171, "largest_force_left_eV_per_angstrom": 0.098, "dopants": {"Lu": {"effective_coordination_number": 5.15, "oxygen_bond_angstrom": 2.2, "share_of_its_oxygens_on_Si": 0.09, "share_of_its_oxygens_on_Hf": 0.73}, "Po": {"effective_coordination_number": 3.96, "oxygen_bond_angstrom": 2.103, "share_of_its_oxygens_on_Si": 0.41, "share_of_its_oxygens_on_Hf": 0.59}}, "Si_O_Si_bridges": 41, "oxygens_on_one_Si": 14, "O_O_bonds": 0}, "structure_from_the_learned_potentials": {"cell_angstrom": [10.5, 10.5, 30.0], "elements": "Si O O Si Si Si Si O O Si Si O Si O O O O O O Si O O Si O O O O Si O Si O Si O O O O O O Si O O O Si O Si O Si Si O Si O Si Si O O Si O O O O O O O Si O Si O O O O O O O O O Hf Hf Hf O O O Hf O Hf O Hf O Hf Hf Hf O O O Hf O O Hf Hf O O Hf Hf O O O Hf O O Hf O O Hf O O O O O Hf Hf O O Hf O O Hf O O Hf Hf O O O O O O O O O O O Hf O O O Po O O O Po O O O Po Po Lu O Lu O Po O O O O O Po O O", "tags": "00011000001101010111011001100101111101110100111110001101111001001010101012121222221222212211211211212121112211121121212211221222211121121121112211111111111111111111111", "positions_angstrom": [[0.76, 0.581, 6.145], [4.452, 4.374, 8.31], [8.65, 3.185, 7.034], [5.538, 10.226, 11.289], [10.05, 3.777, 10.665], [4.683, 7.5, 6.844], [5.706, 1.906, 6.237], [0.191, 9.733, 6.851], [2.17, 0.05, 5.492], [8.631, 1.666, 6.444], [7.499, 4.732, 12.271], [6.596, 3.789, 11.323], [9.533, 9.768, 7.994], [2.224, 2.108, 20.155], [4.379, 6.017, 6.231], [7.657, 10.352, 13.587], [1.183, 1.844, 7.07], [10.19, 2.165, 10.559], [2.722, 8.727, 10.39], [7.266, 0.142, 15.13], [5.341, 3.475, 5.972], [6.465, 8.894, 11.575], [5.342, 2.846, 11.738], [3.704, 10.429, 7.747], [3.813, 7.754, 8.2], [4.986, 2.962, 13.294], [9.026, 4.344, 11.831], [9.352, 4.511, 7.637], [2.787, 3.875, 6.334], [9.25, 10.203, 13.291], [4.206, 8.718, 5.854], [2.235, 0.742, 19.268], [10.292, 10.145, 9.378], [2.062, 9.061, 13.097], [4.082, 10.152, 12.028], [1.879, 6.785, 16.613], [7.197, 1.58, 5.694], [7.036, 6.306, 12.012], [3.61, 3.359, 9.38], [5.429, 10.057, 9.668], [8.646, 0.603, 7.687], [5.888, 9.874, 15.51], [1.56, 3.396, 7.281], [2.054, 3.38, 8.826], [3.496, 7.446, 9.78], [10.094, 0.782, 14.145], [1.632, 5.82, 11.53], [2.542, 9.682, 11.681], [1.535, 0.373, 11.232], [7.62, 7.162, 7.993], [9.89, 1.242, 5.451], [4.726, 0.668, 8.777], [6.43, 7.373, 10.929], [2.483, 5.771, 12.959], [8.622, 8.436, 7.99], [0.006, 0.568, 10.691], [7.21, 7.035, 9.556], [3.835, 1.74, 9.554], [5.904, 1.305, 11.476], [9.582, 4.357, 9.234], [0.354, 4.46, 7.002], [9.434, 10.462, 11.723], [4.675, 0.869, 5.517], [4.265, 4.461, 6.686], [5.767, 8.868, 18.389], [3.661, 10.243, 6.122], [4.113, 3.657, 10.915], [8.454, 5.859, 7.408], [0.967, 4.379, 11.203], [5.608, 1.663, 7.854], [4.845, 7.097, 10.639], [6.298, 7.531, 7.106], [8.423, 10.1, 16.118], [6.541, 1.592, 24.546], [7.208, 1.734, 15.368], [5.103, 1.591, 23.021], [5.567, 10.495, 19.91], [10.358, 5.086, 23.016], [6.215, 10.34, 22.734], [8.986, 5.085, 24.485], [3.689, 6.846, 22.541], [10.353, 1.59, 23.018], [10.254, 1.57, 20.905], [5.1, 8.592, 23.026], [3.687, 10.344, 22.538], [7.688, 10.339, 24.118], [8.947, 3.331, 22.533], [1.874, 6.474, 20.748], [7.691, 6.838, 24.119], [7.692, 3.336, 24.116], [4.414, 4.676, 15.327], [9.566, 3.225, 16.284], [3.73, 8.596, 24.498], [5.244, 8.057, 16.537], [7.268, 6.481, 19.556], [8.941, 6.841, 22.534], [9.609, 10.255, 20.272], [7.708, 9.58, 17.991], [1.289, 8.591, 24.546], [10.411, 5.342, 20.856], [2.438, 6.841, 24.123], [0.366, 3.384, 20.099], [6.224, 3.339, 22.725], [9.13, 3.383, 19.234], [6.858, 4.068, 16.83], [7.226, 5.889, 17.572], [0.974, 3.338, 22.726], [6.547, 5.087, 24.546], [3.972, 3.392, 20.316], [1.99, 1.267, 15.241], [5.131, 1.746, 20.847], [2.44, 3.338, 24.12], [5.217, 6.43, 17.803], [10.279, 8.369, 20.971], [0.967, 6.84, 22.732], [6.572, 0.866, 18.287], [0.965, 10.342, 22.732], [9.262, 6.884, 19.923], [2.436, 10.342, 24.122], [8.982, 8.591, 24.489], [7.245, 4.417, 13.843], [5.24, 6.974, 19.862], [3.731, 1.591, 24.495], [3.696, 3.337, 22.537], [5.976, 3.279, 15.153], [6.216, 6.842, 22.735], [1.294, 5.088, 24.546], [10.352, 8.591, 23.018], [5.107, 5.088, 23.022], [4.555, 7.39, 14.687], [9.187, 8.49, 18.729], [9.198, 5.872, 17.975], [8.938, 10.341, 22.532], [2.305, 4.646, 20.625], [4.99, 5.173, 20.806], [6.542, 8.59, 24.549], [0.802, 6.811, 18.978], [1.198, 3.983, 18.272], [1.289, 1.594, 24.547], [4.157, 3.437, 18.419], [0.48, 5.423, 17.165], [1.116, 10.094, 19.548], [3.735, 5.09, 24.491], [8.981, 1.585, 24.491], [4.49, 5.723, 13.62], [9.264, 0.591, 18.348], [7.612, 9.968, 20.113], [5.274, 8.647, 20.921], [1.955, 8.401, 17.891], [3.24, 7.315, 19.579], [0.688, 9.134, 16.233], [1.854, 1.255, 17.744], [0.175, 0.614, 16.274], [3.769, 0.272, 14.945], [8.046, 2.379, 17.818], [2.486, 6.212, 10.188], [2.828, 3.02, 16.907], [7.215, 7.598, 16.547], [0.786, 7.596, 14.003], [1.47, 4.17, 15.601], [3.541, 9.336, 16.419], [9.609, 8.648, 13.66], [0.489, 6.879, 12.019], [4.505, 1.942, 15.865], [10.276, 3.846, 14.531], [3.663, 0.02, 19.203], [10.033, 5.798, 15.098]]}, "structure_after_r2SCAN": {"cell_angstrom": [10.5, 10.5, 30.0], "elements": "Si O O Si Si Si Si O O Si Si O Si O O O O O O Si O O Si O O O O Si O Si O Si O O O O O O Si O O O Si O Si O Si Si O Si O Si Si O O Si O O O O O O O Si O Si O O O O O O O O O Hf Hf Hf O O O Hf O Hf O Hf O Hf Hf Hf O O O Hf O O Hf Hf O O Hf Hf O O O Hf O O Hf O O Hf O O O O O Hf Hf O O Hf O O Hf O O Hf Hf O O O O O O O O O O O Hf O O O Po O O O Po O O O Po Po Lu O Lu O Po O O O O O Po O O", "tags": "00011000001101010111011001100101111101110100111110001101111001001010101012121222221222212211211211212121112211121121212211221222211121121121112211111111111111111111111", "positions_angstrom": [[0.76, 0.581, 6.145], [4.452, 4.374, 8.31], [8.65, 3.185, 7.034], [5.583, 10.254, 11.257], [10.041, 3.797, 10.67], [4.683, 7.5, 6.844], [5.706, 1.906, 6.237], [0.191, 9.733, 6.851], [2.17, 0.05, 5.492], [8.631, 1.666, 6.444], [7.47, 4.769, 12.25], [6.559, 3.837, 11.299], [9.533, 9.768, 7.994], [2.184, 2.263, 20.002], [4.379, 6.017, 6.231], [7.628, 10.483, 13.468], [1.183, 1.844, 7.07], [10.203, 2.192, 10.55], [2.728, 8.76, 10.366], [7.237, 0.258, 15.018], [5.341, 3.475, 5.972], [6.503, 8.92, 11.539], [5.34, 2.85, 11.718], [3.704, 10.429, 7.747], [3.813, 7.754, 8.2], [4.981, 2.893, 13.267], [8.992, 4.347, 11.82], [9.352, 4.511, 7.637], [2.787, 3.875, 6.334], [9.23, 10.294, 13.233], [4.206, 8.718, 5.854], [2.216, 0.889, 19.13], [10.326, 10.166, 9.346], [2.059, 9.142, 13.059], [4.117, 10.186, 11.972], [1.73, 6.956, 16.478], [7.197, 1.58, 5.694], [7.04, 6.343, 11.986], [3.607, 3.358, 9.379], [5.453, 10.055, 9.638], [8.646, 0.603, 7.687], [5.851, 10.006, 15.359], [1.56, 3.396, 7.281], [2.054, 3.38, 8.826], [3.489, 7.466, 9.78], [10.061, 0.905, 14.042], [1.612, 5.876, 11.525], [2.563, 9.733, 11.65], [1.57, 0.431, 11.176], [7.62, 7.162, 7.993], [9.89, 1.242, 5.451], [4.726, 0.668, 8.777], [6.433, 7.402, 10.911], [2.513, 5.79, 12.903], [8.622, 8.436, 7.99], [0.034, 0.595, 10.659], [7.196, 7.03, 9.54], [3.827, 1.738, 9.542], [5.942, 1.339, 11.386], [9.582, 4.357, 9.234], [0.354, 4.46, 7.002], [9.452, 10.466, 11.654], [4.675, 0.869, 5.517], [4.265, 4.461, 6.686], [5.742, 9.052, 18.224], [3.661, 10.243, 6.122], [4.096, 3.656, 10.907], [8.454, 5.859, 7.408], [0.939, 4.43, 11.212], [5.608, 1.663, 7.854], [4.839, 7.136, 10.646], [6.298, 7.531, 7.106], [8.41, 10.208, 15.978], [6.431, 1.783, 24.396], [7.219, 1.852, 15.274], [4.993, 1.782, 22.871], [5.538, 10.679, 19.794], [10.249, 5.277, 22.866], [6.106, 10.531, 22.584], [8.876, 5.276, 24.335], [3.58, 7.037, 22.391], [10.243, 1.781, 22.868], [10.198, 1.751, 20.744], [4.991, 8.783, 22.876], [3.578, 10.535, 22.388], [7.579, 10.53, 23.969], [8.838, 3.522, 22.383], [1.832, 6.648, 20.659], [7.581, 7.03, 23.969], [7.582, 3.527, 23.967], [4.344, 4.738, 15.225], [9.585, 3.434, 16.199], [3.62, 8.787, 24.348], [5.193, 8.239, 16.403], [7.209, 6.698, 19.397], [8.831, 7.032, 22.384], [9.587, 10.435, 20.147], [7.69, 9.726, 17.865], [1.179, 8.782, 24.396], [10.351, 5.538, 20.716], [2.329, 7.032, 23.973], [0.347, 3.567, 20.013], [6.114, 3.53, 22.575], [9.132, 3.609, 19.1], [6.83, 4.211, 16.735], [7.163, 6.064, 17.437], [0.865, 3.529, 22.576], [6.437, 5.278, 24.396], [3.921, 3.571, 20.186], [1.951, 1.499, 15.104], [5.066, 1.927, 20.689], [2.33, 3.53, 23.97], [5.151, 6.609, 17.651], [10.215, 8.551, 20.821], [0.858, 7.032, 22.583], [6.576, 1.04, 18.18], [0.856, 10.533, 22.582], [9.207, 7.073, 19.799], [2.326, 10.533, 23.972], [8.872, 8.782, 24.339], [7.162, 4.492, 13.807], [5.183, 7.159, 19.717], [3.622, 1.782, 24.345], [3.587, 3.528, 22.387], [5.928, 3.343, 15.136], [6.106, 7.033, 22.585], [1.185, 5.279, 24.396], [10.243, 8.782, 22.868], [4.998, 5.279, 22.872], [4.471, 7.472, 14.57], [9.212, 8.667, 18.546], [9.129, 6.067, 17.807], [8.828, 10.532, 22.382], [2.24, 4.825, 20.478], [4.905, 5.37, 20.644], [6.432, 8.781, 24.399], [0.742, 6.962, 18.871], [1.177, 4.139, 18.149], [1.179, 1.785, 24.397], [4.134, 3.631, 18.286], [0.4, 5.546, 17.065], [1.097, 10.226, 19.4], [3.625, 5.281, 24.341], [8.872, 1.776, 24.342], [4.473, 5.796, 13.57], [9.284, 0.771, 18.158], [7.606, 10.096, 19.948], [5.213, 8.831, 20.756], [1.851, 8.53, 17.83], [3.16, 7.516, 19.416], [0.644, 9.324, 16.103], [1.808, 1.382, 17.602], [0.108, 0.76, 16.197], [3.664, 0.441, 14.874], [8.037, 2.57, 17.738], [2.471, 6.241, 10.168], [2.784, 3.182, 16.807], [7.146, 7.719, 16.354], [0.735, 7.705, 13.995], [1.478, 4.363, 15.464], [3.474, 9.488, 16.305], [9.578, 8.746, 13.64], [0.496, 6.944, 12.018], [4.484, 2.015, 15.856], [10.317, 3.951, 14.442], [3.639, 0.163, 19.055], [9.992, 5.915, 14.88]]}, "run_times": ["melt and quench of 2 cells with the learned potential PET-MAD, 64 runs (167 atoms): 2,198 to 5,566 s each on 4 vCPUs (AMD EPYC, Intel Xeon).", "r²SCAN relaxation, 126 runs (167 atoms): 464 to 2,508 s each on 16 vCPUs (AMD EPYC, Intel Xeon).", "HSE06 single point, 4 runs (167 atoms): 649 to 1,400 s each on 16 vCPUs (AMD EPYC, Intel Xeon)."]}